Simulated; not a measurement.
{"formula": "Cs4ThO4", "space_group": "C2/m", "property": "relaxed structure and formation energy", "method": {"name": "r²SCAN+rVV10", "program": "our DFT code"}, "notes": ["The values with spin–orbit coupling rest on a further run, with no atom moved. All the others leave it out. In our tests on ThN and ThTe, the coupling raised the formation energy by 0.01 eV per atom in our DFT code, but by 0.06 and 0.03 in VASP.", "The hull is built from a list of measured and predicted phases of these elements, in the same method. Most of those were relaxed by a learned potential and then loosely by DFT, which in a few left the potential's cell as it was.", "In our tests the cohesive energies of Th to Cm missed by up to 1 eV per atom.", "A label such as Cs1 counts that element's sites, in the structure's order.", "The formation energy is relative to bcc Cs, fcc Th and O₂ molecules.", "Our list of phases has no other structure of this formula, so none was compared.", "Thorium has no stable isotope, so this crystal is radioactive.", "The gap in r²SCAN+rVV10 is typically 20 to 30% too narrow, by our tests.", "With spin–orbit coupling a gap in r²SCAN+rVV10 is usually too narrow, so it needn't be nearer the real one than the gap without."], "values": {"formation_energy_eV_per_atom": -2.26, "energy_above_hull_meV_per_atom": 0, "cohesive_energy_eV_per_atom": 4.58, "band_gap_eV": 2.35, "gap_is_direct": false, "least_direct_gap_eV": 2.64, "density_g_per_cm3": 6.14, "volume_Å3_per_atom": 24.86, "magnetic_order": "none", "formation_energy_with_spin_orbit_eV_per_atom": -2.262, "band_gap_with_spin_orbit_eV": 2.24, "least_direct_gap_with_spin_orbit_eV": 2.49, "dimensions_of_bonding": 3, "is_polar": false, "nearest_neighbours_Å": {"Th–O": 2.28, "Cs–O": 2.74}, "neighbours": {"Cs1": "5 O (1 at 2.85, 2 at 2.92 and 2 at 3.28 Å)", "Cs2": "4 O (2 at 2.74, 1 at 2.91 and 1 at 3.44 Å) [CsO₄, all to one side, with angles of 72, 88, 101 and 169°]", "Th": "6 O (2 at 2.28 and 4 at 2.41 Å) [ThO₆ octahedron, angles 76 to 104°]", "O1": "1 Th at 2.28 Å and 5 Cs (2 at 2.74, 2 at 2.92 and 1 at 3.44 Å)", "O2": "2 Th at 2.41 Å (104° apart) and 4 Cs (1 at 2.85, 1 at 2.91 and 2 at 3.28 Å)"}, "shortest_distances_of_other_pairs_Å": {"Cs–Cs": 3.8, "Th–Th": 3.8, "Cs–Th": 3.94}, "lowest_mixture_of_other_formulas": [{"formula": "Cs2ThO3", "space_group": "C2/m", "share_of_atoms": 0.667, "formation_energy_eV_per_atom": -2.762, "structure_is_from": "Alexandria"}, {"formula": "Cs2O", "space_group": "R-3m", "share_of_atoms": 0.333, "formation_energy_eV_per_atom": -1.195, "structure_is_from": "the Materials Project"}], "energy_above_that_mixture_meV_per_atom": -20}, "structure": {"cell": {"a": 13.666, "b": 3.805, "c": 9.997, "beta": 120.59}, "sites": [["Cs", "4i", 0.2028, 0, 0.8019], ["Cs", "4i", 0.3978, 0, 0.6053], ["Th", "2a", 0, 0, 0], ["O", "4i", 0.1553, 0, 0.2449], ["O", "4i", 0.4262, 0, 0.0684]], "relaxed_in": "r²SCAN+rVV10", "before_relaxation": {"source": "a calculated one from the Alexandria database", "space_group": "C2/m", "cell": {"a": 14.164, "b": 3.863, "c": 10.604, "beta": 119.6}, "sites": [["Cs", "4i", 0.2142, 0, 0.8135], ["Cs", "4i", 0.4047, 0, 0.6315], ["Th", "2a", 0, 0, 0], ["O", "4i", 0.1481, 0, 0.228], ["O", "4i", 0.4292, 0, 0.0661]]}}, "notes_on_the_results": {"notes": ["DFT reaches this structure both by itself and after a learned potential has taken the relaxation's first steps. No distortion of lower symmetry was looked for, except any that an order of spins or orbitals brings, so the crystal may be unstable against one.", "Through its 6 O, Th shares edges with 2 Th. That count leaves out Cs.", "The crystal's strongest bonds, judged by their lengths, formed layers before its relaxation, and now form a three-dimensional network. A bond that joins them, Cs–O, has shortened from 4.02 to 3.44 Å.", "No moments survive from a start with parallel spins.", "The band gap is indirect, from the zone-boundary point k = (0, 0, 0.5) to Γ. The least direct gap lies at Γ. Here k is in the reciprocal axes of the conventional cell."], "on_the_method": {"known_error": "On compounds with a large volume per atom in our tests, it missed measured formation enthalpies by 0.06 eV per atom and volumes by 1.7% on average. Its competing phases and elements may have used any of our builds. Put on one zero, their energies agreed within 0.13 meV per atom in nine of ten, but about one magnetic run in fifty ended in another state."}}, "run_times": {"relaxation_and_ground_state": ["The learned potential PET-MAD, first guess at the structure, which DFT may not use (9 atoms): 18 s on 4 vCPUs (AMD EPYC).", "Our DFT code, r²SCAN+rVV10 single point, 3 runs (9 atoms): from 9 s (30 k-points) to 15 s (48 k-points, spin-polarised) on 4 vCPUs (Intel Xeon), summing to 38 s.", "Our DFT code, r²SCAN+rVV10 single point (9 atoms, 200 k-points): 4 s on 16 vCPUs (AMD EPYC).", "Our DFT code, r²SCAN+rVV10 relaxation (9 atoms, 48 k-points, 6 steps): 9 s on 16 vCPUs (Intel Xeon).", "Our DFT code, r²SCAN+rVV10 relaxation, 2 runs (9 atoms, 30 k-points): 9 s (2 steps) and 15 s (5 steps) on 4 vCPUs (Intel Xeon).", "Our DFT code, r²SCAN+rVV10 single point with band energies (9 atoms, 48 k-points, bands at 89 k-points): 6 s on 16 vCPUs (AMD EPYC).", "Our DFT code, r²SCAN+rVV10 single point with band energies, 3 runs (9 atoms, 48 k-points): from 7 s (bands at 36 k-points) to 17 s (bands at 15 k-points) on 4 vCPUs, summing to 39 s.", "Our DFT code, r²SCAN+rVV10+SOC single point with band energies, 2 runs (9 atoms, 30 k-points): 5 s (bands at 12 k-points) and 7 s (with a search for the band edges over many further k-points) on 16 vCPUs (AMD EPYC).", "Together these used 16 vCPU-minutes."]}}